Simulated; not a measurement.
{"formula": "Y4TiCo5", "space_group": "P4/mmm", "property": "magnetocrystalline anisotropy and orbital moments", "method": {"name": "r²SCAN with spin–orbit coupling, in the projected form, by second variation, summed by tetrahedra", "program": "dft", "known_error": "On 20 ferromagnetic metals in our tests, given their measured structures and orders, it had the measured easy direction for 16 and the anisotropy constant within a factor of two for 10, but another order can reverse its sign. r²SCAN has no unique form for spins that can tilt. On 60 random magnets with small cells, in the DFT code but with smearing, older PAW data and coarser k-meshes, the spin–orbit part in its multicollinear form, which we trust less, differed from the projected form's by a median of 21%, and had the other sign for 6. In the projected form, second variation came within 10% of self-consistent runs for 56 of the 58 of those that had both."}, "notes": ["The anisotropy is for 0 K, and includes the dipolar energy. We haven't tested the orbital moments against measurements.", "An element's sites are numbered as they come in the structure.", "The remaining notes are on the crystal's structure and ground state.", "r²SCAN puts the magnetic metals Cr, Fe and Co too low in energy beside many of their compounds, so one that has been made can seem unstable, most of all where that element is among its competing phases.", "r²SCAN can give a metal moments that are too large, or that the real one lacks, and can choose the wrong order."], "structure": {"cell": {"a": 3.29, "c": 16.686}, "sites": [["Y", "2g", 0, 0, 0.1919], ["Y", "2g", 0, 0, 0.3971], ["Ti", "1a", 0, 0, 0], ["Co", "1d", 0.5, 0.5, 0.5], ["Co", "2h", 0.5, 0.5, 0.0798], ["Co", "2h", 0.5, 0.5, 0.2931]], "relaxed_in": "r²SCAN", "starting_structure": "a guess, made by putting other elements into a known structure and scaling its cell"}, "values": {"anisotropy_constant_MJ_per_m3": -0.12, "anisotropy_energy_meV_per_magnetic_atom": -0.028, "easy_plane_at_right_angles_to": "c", "direction_is_clear_of_the_k_point_error": true, "spin_magnetisation_T": 0.17, "orbital_moments_μB": {"spins along c": {"Y1": -0.012, "Y2": -0.011, "Ti": -0.017, "Co1": 0.048, "Co2": 0.053, "Co3": 0.049}, "spins along a": {"Y1": -0.011, "Y2": -0.011, "Ti": -0.023, "Co1": 0.049, "Co2": 0.057, "Co3": 0.05}}}, "ground_state": {"method": "r²SCAN", "program": "dft", "energy_above_hull_meV_per_atom": 71, "magnetic_order": "ferrimagnetic"}, "notes_on_the_results": {"notes": ["Spin–orbit coupling is added to the collinear state by second variation. In r²SCAN the spin moments within atomic spheres are Y1 −0.26, Y2 −0.30, Ti −0.70, Co1 1.30, Co2 1.48, Co3 1.31 μB. The magnetic atoms are taken to be those of Co1, Co2 and Co3.", "The spins lie in the plane at right angles to c. Along c they cost 0.0279 meV per magnetic atom more, so K = −0.124 MJ/m³, to within about 0.012 from the k-points and how they are summed.", "In meV per magnetic atom, the energy along a less that along c is made of −0.0324 from spin–orbit coupling in second variation with smearing, +0.0027 from removing the smearing and +0.0018 from the dipolar fields between the atoms (without a sample's shape). Half the change in each element's spin–orbit energy is Y +0.0034, Ti −0.0003, Co −0.0354. That splits what two elements cause together equally between them, and would add up to the first part if second order were exact.", "Orbital moments are means over a site's atoms, projected on orthogonalised (Löwdin) atomic orbitals, in second variation, and positive where parallel to the atom's spin.", "The anisotropy field 2|K|/M would be 1.83 T, but no field, magnetic hardness or energy product is given as a value where μ₀M is under 0.2 T.", "The dipolar part is summed over the spin density of the run without spin–orbit coupling. It leaves out each atom's field on itself, taking an atom to be all the points that lie nearest to it. With touching spheres as the atoms, it would be +0.0021 meV per magnetic atom, in place of +0.0018.", "In its projected form, r²SCAN sees the spin density only along the direction that is being tested, so a tilt of the spins away from that direction has no exchange field.", "The finest k-mesh has 2,904 points. The directions' energies are summed on it by tetrahedra, which have no smearing but converge more slowly with the k-mesh. The density, the spin and orbital moments and the elements' shares have a Gaussian smearing of 0.1 eV. The PAW data and the cutoff, of 561 eV, are the defaults of the DFT code."]}, "run_times": {"this_property": ["r²SCAN single point (10 atoms, 363 k-points, spin-polarised): 63 s on 4 vCPUs (Intel Xeon).", "NumPy and SciPy, dipolar sum over the spin density: 12 s on 4 vCPUs (Intel Xeon).", "r²SCAN single point with force-theorem magnetic anisotropy, continued from the converged state (10 atoms, 363 k-points, 2,904-point k-mesh for the non-self-consistent bands, spin-polarised): 10 min on 4 vCPUs (Intel Xeon).", "Together these used 45 vCPU-minutes."]}}